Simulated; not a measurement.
{"formula": "Y3GaAl3", "space_group": "Imm2", "property": "electric field gradients and quadrupole couplings", "method": {"name": "r²SCAN", "program": "dft", "known_error": "In our tests on 74 crystals, none a known magnet or with a U, 83 quadrupole couplings lay typically 10% from the measured ones, but small ones can be far off, and in four salts with nearly degenerate d orbitals Fe's Mössbauer splittings were mostly 1.6 to 3 times too large."}, "notes": ["The gradients are for atoms at rest. Vzz is the tensor's principal value of largest size. A coupling is the size of eQVzz/h, for the isotope's tabulated quadrupole moment Q (Stone, IAEA, INDC(NDS)-0833, 2021). A site's number counts its element's sites in the structure's order.", "The gradients are those of the magnetic state, whose order, uneven filling of the orbitals or slight distortion can give a site a gradient or an asymmetry that the structure's symmetry forbids. Where it makes a site's atoms differ, the largest is given. An NQR line leaves out the hyperfine field of that order, which would split it.", "The remaining notes are on the crystal's structure and ground state.", "r²SCAN can give a metal moments that are too large, or that the real one lacks, and can choose the wrong order."], "caution": "Some of these results are doubtful; see the notes after them.", "structure": {"cell": {"a": 3.79, "b": 4.386, "c": 19.304}, "sites": [["Y", "2a", 0, 0, 0], ["Y", "2a", 0, 0, 0.3841], ["Y", "2b", 0, 0.5, 0.1902], ["Ga", "2b", 0, 0.5, 0.6255], ["Al", "2a", 0, 0, 0.5528], ["Al", "2a", 0, 0, 0.8302], ["Al", "2b", 0, 0.5, 0.7563]], "relaxed_in": "r²SCAN", "starting_structure": "a calculated one from the Alexandria database"}, "values": {"sites": {"Y1": {"Vzz_1e21_V_per_m2": 1.83, "asymmetry": 0.87}, "Y2": {"Vzz_1e21_V_per_m2": 2.04, "asymmetry": 0.96}, "Y3": {"Vzz_1e21_V_per_m2": -1.67, "asymmetry": 0.15}, "Ga": {"Vzz_1e21_V_per_m2": 4.84, "asymmetry": 0.36, "isotope": "69Ga", "quadrupole_coupling_size_MHz": 20.0, "highest_NQR_line_MHz": 10.2}, "Al1": {"Vzz_1e21_V_per_m2": 1.48, "asymmetry": 0.44, "Vzz_axis": "along a", "isotope": "27Al", "quadrupole_coupling_size_MHz": 5.25, "highest_NQR_line_MHz": 1.52}, "Al2": {"Vzz_1e21_V_per_m2": 2.19, "asymmetry": 0.11, "Vzz_axis": "along a", "isotope": "27Al", "quadrupole_coupling_size_MHz": 7.75, "highest_NQR_line_MHz": 2.32}, "Al3": {"Vzz_1e21_V_per_m2": 1.75, "asymmetry": 0.04, "Vzz_axis": "along a", "isotope": "27Al", "quadrupole_coupling_size_MHz": 6.2, "highest_NQR_line_MHz": 1.86}}}, "ground_state": {"method": "r²SCAN", "program": "dft", "energy_above_hull_meV_per_atom": 57, "magnetic_order": "ferromagnetic", "kind_of_order_is_decided_in_this_method": false}, "notes_on_the_results": {"notes": ["By Löwdin's projections, Al1's p orbital along the axis of Vzz holds 0.77 electrons, and the two across it 0.80 each on average; Al2's p orbital along the axis of Vzz holds 0.76 electrons, and the two across it 0.84 each on average; Al3's p orbital along the axis of Vzz holds 0.78 electrons, and the two across it 0.78 each on average. These counts move charge from anions to cations, so they compare only between sites with like neighbours, and to about 0.03 electron. In our tests an imbalance of under 0.2 electron followed the gradient poorly.", "At Y1, Y2, Y3 and Ga, a coarser mesh of k-points may change the gradient by up to a quarter, or by 0.04 × 10²¹ V/m² where it is small.", "Where the asymmetry is near 1, Vzz's sign and axis say little.", "The remaining notes are on the crystal's structure and ground state.", "The magnetic order is undecided, since the lowest states are too close to rank with confidence."]}, "run_times": {"this_property": ["r²SCAN single point with electric field gradients, 2 runs (7 atoms, spin-polarised): 51 s (1,296 k-points) and 1.8 min (2,700 k-points) on 16 vCPUs (AMD EPYC).", "r²SCAN single point (7 atoms, 560 k-points, spin-polarised): 39 s on 16 vCPUs (AMD EPYC).", "Together these used 52 vCPU-minutes."]}}